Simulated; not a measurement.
{"formula": "Rb2PtH4", "space_group": "P4_2/mnm", "property": "phonon spectrum", "method": {"name": "harmonic phonons by finite displacements in r²SCAN", "program": "The DFT code for the forces and phonopy 4.13 for the interpolation, with our own scripts for the force constants and sums", "known_error": "In our tests of r²SCAN on insulators without moments, the highest optical frequency at Γ, without any longitudinal shift, was typically 1.3% from the measured one (91 crystals) and the entropy at 298 K 1.2% (62), with nine in ten within about 6 and 4%, but one soft polar mode was 30% too low."}, "notes": ["The force constants are from frozen waves at 10 distinct wavevectors, on a superlattice that is at least 23 Å across.", "The LO–TO splitting is from Born charges and ε∞ found by perturbation theory with r²SCAN.", "The sums over the modes are given whether or not the crystal survives to each temperature, and leave out anharmonicity and thermal expansion.", "An instability between the calculated wavevectors could be missed, as could a weak one to a uniform strain.", "The Debye temperature is that of a Debye spectrum with the same mean frequency, and can lie far from the usual one, which rests on the sound waves.", "The dispersion's lines are in the reciprocal axes of the conventional cell, and run from Γ up to the wave that doubles the primitive cell. A point with * is interpolated, which is least sure for the lowest branches, and can make a real mode imaginary. At ζ = 0 the longitudinal modes have their shift for that direction.", "The values leave out spin–orbit coupling.", "The remaining notes are on the crystal's structure and ground state.", "The gap in r²SCAN is typically 20 to 30% too narrow, by our tests.", "With spin–orbit coupling a gap in r²SCAN is usually too narrow, so it needn't be nearer the real one than the gap without."], "values": {"has_imaginary_modes": false, "highest_frequency_cm-1": 2074, "optical_frequencies_at_gamma_cm-1": [47, 47, 49, 49, 54, 59, 69, 76, 76, 78, 87, 87, 93, 93, 93, 406, 410, 410, 418, 418, 432, 825, 825, 840, 840, 859, 860, 872, 872, 872, 872, 1661, 1661, 1668, 1688, 2064, 2066, 2072, 2074], "frequencies_at_zone_boundary_cm-1": {"Z": [23, 23, 26, 26, 44, 44, 59, 59, 61, 61, 77, 77, 86, 86, 92, 92, 103, 103, 410, 410, 418, 418, 419, 419, 825, 825, 840, 840, 860, 860, 872, 872, 872, 872, 1661, 1661, 1713, 1713, 2065, 2065, 2073, 2073], "R": [31, 31, 35, 35, 59, 59, 69, 69, 71, 71, 76, 76, 82, 82, 85, 85, 91, 91, 408, 408, 411, 411, 434, 434, 826, 826, 840, 840, 860, 860, 872, 872, 873, 873, 1643, 1643, 1709, 1709, 2065, 2065, 2072, 2072], "X": [35, 35, 37, 37, 59, 59, 63, 63, 67, 67, 74, 74, 79, 79, 87, 87, 99, 99, 410, 410, 413, 413, 427, 427, 826, 826, 840, 840, 860, 860, 872, 872, 873, 873, 1671, 1671, 1679, 1679, 2065, 2065, 2073, 2073], "M": [46, 46, 49, 49, 52, 52, 54, 54, 63, 63, 74, 74, 88, 88, 89, 89, 101, 101, 399, 399, 412, 412, 436, 436, 826, 826, 840, 840, 860, 860, 872, 872, 874, 874, 1665, 1665, 1669, 1669, 2066, 2066, 2073, 2073], "A": [50, 50, 52, 52, 55, 55, 57, 57, 64, 64, 72, 72, 83, 83, 92, 92, 96, 96, 399, 399, 412, 412, 436, 436, 826, 826, 840, 840, 860, 860, 872, 872, 874, 874, 1669, 1669, 1673, 1673, 2066, 2066, 2073, 2073]}, "dispersion_cm-1": {"(ζ, 0, 0)": {"ζ = 0": [0, 0, 0, 47, 48, 49, 49, 54, 59, 69, 76, 76, 78, 87, 91, 93, 93, 119, 406, 410, 410, 418, 418, 432, 825, 825, 840, 840, 859, 860, 872, 872, 872, 874, 1661, 1668, 1688, 1694, 2064, 2066, 2072, 2074], "ζ = 1/4*": [18, 19, 35, 44, 50, 54, 58, 58, 63, 68, 72, 75, 82, 85, 88, 90, 92, 112, 406, 410, 410, 422, 423, 425, 825, 825, 840, 840, 859, 860, 872, 872, 872, 874, 1668, 1668, 1680, 1689, 2065, 2066, 2072, 2074], "ζ = 1/2": [35, 35, 37, 37, 59, 59, 63, 63, 67, 67, 74, 74, 79, 79, 87, 87, 99, 99, 410, 410, 413, 413, 427, 427, 826, 826, 840, 840, 860, 860, 872, 872, 873, 873, 1671, 1671, 1679, 1679, 2065, 2065, 2073, 2073]}, "(ζ, ζ, 0)": {"ζ = 0": [0, 0, 0, 47, 48, 49, 49, 54, 59, 69, 76, 76, 78, 87, 91, 93, 93, 119, 406, 410, 410, 418, 418, 432, 825, 825, 840, 840, 859, 860, 872, 872, 872, 874, 1661, 1668, 1688, 1694, 2064, 2066, 2072, 2074], "ζ = 1/4": [25, 27, 48, 52, 53, 54, 54, 57, 62, 67, 71, 77, 79, 84, 88, 88, 95, 113, 402, 411, 411, 417, 427, 427, 826, 826, 840, 840, 860, 860, 872, 872, 873, 874, 1665, 1667, 1676, 1688, 2065, 2066, 2072, 2073], "ζ = 1/2": [46, 46, 49, 49, 52, 52, 54, 54, 63, 63, 74, 74, 88, 88, 89, 89, 101, 101, 399, 399, 412, 412, 436, 436, 826, 826, 840, 840, 860, 860, 872, 872, 874, 874, 1665, 1665, 1669, 1669, 2066, 2066, 2073, 2073]}, "(0, 0, ζ)": {"ζ = 0": [0, 0, 0, 47, 47, 49, 49, 54, 59, 69, 76, 76, 87, 87, 93, 93, 93, 108, 406, 410, 410, 418, 418, 432, 825, 825, 840, 840, 859, 861, 872, 872, 872, 872, 1661, 1661, 1688, 1732, 2064, 2066, 2072, 2074], "ζ = 1/4*": [12, 12, 23, 36, 36, 56, 57, 57, 59, 61, 76, 76, 87, 87, 92, 92, 98, 106, 410, 410, 410, 418, 418, 428, 825, 825, 840, 840, 860, 861, 872, 872, 872, 872, 1661, 1661, 1698, 1725, 2065, 2066, 2072, 2074], "ζ = 1/2": [23, 23, 26, 26, 44, 44, 59, 59, 61, 61, 77, 77, 86, 86, 92, 92, 103, 103, 410, 410, 418, 418, 419, 419, 825, 825, 840, 840, 860, 860, 872, 872, 872, 872, 1661, 1661, 1713, 1713, 2065, 2065, 2073, 2073]}}, "density_of_states": {"bin_width_cm-1": 200, "percent_of_modes": [43, 0, 14, 0, 24, 0, 0, 0, 10, 0, 10]}, "mean_frequency_cm-1": 648, "mean_frequency_by_element_cm-1": {"Rb": 71, "Pt": 78, "H": 1079}, "debye_temperature_of_the_mean_frequency_K": 1243, "widest_gap_cm-1": 769, "branch_groups": [{"branches": 18, "range_cm-1": [0, 119], "kinetic_energy_percent": {"Rb": 66, "Pt": 33}}, {"branches": 6, "range_cm-1": [399, 436], "kinetic_energy_percent": {"H": 99}}, {"branches": 2, "range_cm-1": [825, 826], "kinetic_energy_percent": {"H": 100}}, {"branches": 2, "range_cm-1": [840, 840], "kinetic_energy_percent": {"H": 100}}, {"branches": 2, "range_cm-1": [859, 861], "kinetic_energy_percent": {"H": 99}}, {"branches": 4, "range_cm-1": [872, 874], "kinetic_energy_percent": {"H": 99}}, {"branches": 4, "range_cm-1": [1643, 1732], "kinetic_energy_percent": {"H": 99}}, {"branches": 4, "range_cm-1": [2064, 2074], "kinetic_energy_percent": {"H": 100}}], "zero_point_energy_meV_per_atom": 120.5, "vibrational_free_energy_meV_per_atom": {"50 K": 119, "100 K": 114, "200 K": 97, "298 K": 74, "600 K": -27, "1000 K": -207}, "vibrational_entropy_J_per_K_mol_atoms": {"50 K": 6.1, "100 K": 12.4, "200 K": 20.3, "298 K": 25.8, "600 K": 37.7, "1000 K": 48.3}, "isochoric_heat_capacity_J_per_K_mol_atoms": {"50 K": 7.9, "100 K": 10.2, "200 K": 12.7, "298 K": 14.9, "600 K": 19.3, "1000 K": 22.1}, "isochoric_specific_heat_at_298_K_J_per_g_K": 0.282, "mean_on_site_force_constant_N_per_m": {"Rb": 29, "Pt": 346, "H": 90}, "rms_displacement_along_one_axis_at_298_K_Å": {"Rb": 0.17, "Pt": 0.145, "H": 0.216}, "rms_displacement_along_one_axis_at_0_K_Å": {"Rb": 0.057, "Pt": 0.042, "H": 0.152}, "rms_displacement_by_axis_at_298_K_Å": {"Rb": {"c": 0.178, "perpendicular to c": 0.166}, "Pt": {"c": 0.152, "perpendicular to c": 0.141}, "H": {"c": 0.202, "perpendicular to c": 0.222}}}, "structure": {"cell": {"a": 5.866, "c": 8.422}, "sites": [["Rb", "4d", 0, 0.5, 0.25], ["Pt", "2a", 0, 0, 0], ["H", "4e", 0, 0, 0.1957], ["H", "4f", 0.1988, 0.1988, 0]], "relaxed_in": "r²SCAN", "starting_structure": "a calculated one from the Materials Project"}, "ground_state": {"method": "r²SCAN", "program": "dft", "energy_above_hull_meV_per_atom": 0, "magnetic_order": "none"}, "notes_on_the_results": {"notes": ["The optical frequencies at Γ are without the shift of the longitudinal modes, which takes none above the highest.", "The zone's boundary is listed only where a wave doubles the cell. The softest mode there has 53% of its kinetic energy on Rb and 46% on Pt, and moves the atoms mostly perpendicular to c."]}, "run_times": {"this_property": ["r²SCAN single point, 33 runs: from 10 s (14 atoms, 32 k-points) to 25 s (28 atoms, 16 k-points) on 4 vCPUs (AMD EPYC), summing to 11 min.", "r²SCAN single point, 36 runs (56 atoms, 8 k-points): 13 to 19 s each on 16 vCPUs (AMD EPYC), summing to 9.2 min.", "r²SCAN DFPT permittivity and Born charges with their ground state (14 atoms, 36 k-points, further k-points of its own for the field's response): 8 s on 16 vCPUs (AMD EPYC).", "phonopy, phonon spectrum and thermal properties from given force constants (14 atoms): 4 s on 4 vCPUs (Intel Xeon).", "phonopy, phonon density of states from given force constants (14 atoms): 2 s on 4 vCPUs (Intel Xeon).", "phonopy, phonon dispersion from given force constants (14 atoms): 2 s on 4 vCPUs (Intel Xeon).", "Together these used 3.2 vCPU-hours."]}}